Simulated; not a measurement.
{"formula": "BaCu2SnS4", "space_group": "C2", "property": "electric field gradients and quadrupole couplings", "method": {"name": "r²SCAN", "program": "dft", "known_error": "In our tests on 74 crystals, 83 quadrupole couplings of various elements lay typically 10% from the measured ones, and within 25% four times in five, though small ones can be far off."}, "notes": ["The gradients are for atoms at rest. Vzz is the tensor's principal value of largest size. A coupling is the size of eQVzz/h, for the isotope's tabulated quadrupole moment Q (Stone, IAEA, INDC(NDS)-0833, 2021). A site's number counts its element's sites in the structure's order.", "Spin–orbit coupling is left out, which can move the gradients at and beside Sn. In our tests it moved some heavy elements' by next to nothing, and Bi's in Bi₂Se₃ by over half.", "The remaining notes are on the crystal's structure and ground state.", "r²SCAN puts Cu's and Ag's filled d levels too high, so such a compound's gap is typically 0.6 to 1.1 eV too narrow, and can close."], "structure": {"cell": {"a": 10.816, "b": 6.32, "c": 7.514, "beta": 131.18}, "sites": [["Ba", "2a", 0, 0, 0], ["Cu", "4c", 0.2003, 0.9423, 0.6227], ["Sn", "2b", 0, 0.505, 0.5], ["S", "4c", 0.1715, 0.7397, 0.8357], ["S", "4c", 0.1765, 0.2696, 0.4968]], "relaxed_in": "r²SCAN", "starting_structure": "a calculated one from the Alexandria database"}, "values": {"sites": {"Ba": {"Vzz_1e21_V_per_m2": 6.18, "asymmetry": 0.76, "isotope": "137Ba", "quadrupole_coupling_size_MHz": 35.2, "highest_NQR_line_MHz": 19.3}, "Cu": {"Vzz_1e21_V_per_m2": 9.51, "asymmetry": 0.5, "Vzz_axis": "at 84° to its shortest bond (to S)", "isotope": "63Cu", "quadrupole_coupling_size_MHz": 50.6, "highest_NQR_line_MHz": 26.3}, "Sn": {"Vzz_1e21_V_per_m2": 4.1, "asymmetry": 0.18}, "S1": {"Vzz_1e21_V_per_m2": 12.2, "asymmetry": 0.55, "isotope": "33S", "quadrupole_coupling_size_MHz": 20.4, "highest_NQR_line_MHz": 10.7}, "S2": {"Vzz_1e21_V_per_m2": 11.2, "asymmetry": 0.66, "isotope": "33S", "quadrupole_coupling_size_MHz": 18.9, "highest_NQR_line_MHz": 10.1}}}, "ground_state": {"method": "r²SCAN", "program": "dft", "energy_above_hull_meV_per_atom": 29, "magnetic_order": "none"}, "notes_on_the_results": {"notes": ["By Löwdin's projections, Cu's d orbitals hold 9.79 electrons, and dxy + dx²−y² − (dxz + dyz)/2 − dz² is −0.05, with z along the axis of Vzz. These counts move charge from anions to cations, so they compare only between sites with like neighbours, and to about 0.03 electron. A positive imbalance makes Vzz more positive, but uneven p orbitals, which aren't counted, often outweigh it.", "The remaining notes are on the crystal's structure and ground state.", "The crystal lies 29 meV per atom above another structure of this formula, one from the Materials Project in space group P3_121."]}, "run_times": {"this_property": ["r²SCAN single point with electric field gradients (8 atoms, 6×6×6 k-mesh): 24 s on 4 vCPUs (AMD EPYC).", "r²SCAN single point (8 atoms, 6×6×6 k-mesh): 32 s on 4 vCPUs (AMD EPYC).", "Together these used 3.7 vCPU-minutes."]}}